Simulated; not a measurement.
{"material": "amorphous Al₀.₆Mg₀.₄O₁.₃ on GaN", "family": "amorphous insulators on GaN and silicon carbide", "design": {"channel": "GaN", "host": "Al", "guest": "Mg", "share": 0.4, "nitrogen": 0}, "what": "one periodic stack of amorphous Al₀.₆Mg₀.₄O₁.₃ and GaN(0001), with two interfaces", "formula": "Al34Ga120Mg23H18N120O83", "method": "Quenched from the melt with the learned potential PET-MAD, and partly relaxed in r²SCAN with the channel's inner planes held. The barriers use this stack's line-up, HSE06 edges for the channel, and dielectric-dependent PBE0 edges for the vibrating glass. The channel is two mirrored halves, whose backs are capped with hydrogen and face each other across a gap.", "check_against_measurements": {"summary": "Barriers for holes were compared with 18 photoemission values from three groups, mostly of simple oxides on GaN. A change of insulator within one group's values was 0.63 eV off, against 1.03 eV for predicting no change, but among the metal oxides alone it was hardly better than predicting no change. Barriers for electrons failed the same check (1.6 eV off, no better than no change), and oxynitrides, the interface's own dipole and the other properties are unchecked.", "properties": {"barrier for holes": {"bar": "missed, with an error in a change of 0.63 eV, where 0.5 was allowed and predicting no change gives 1.03", "least_change_taken_as_resolved": "0.65 eV"}}, "failed": {"barrier for electrons": "an error in a change of 1.63 eV, against a bar of 0.50 and 1.60 for predicting no change"}}, "known_limit": "Against 12 measured cases on GaN and SiC, ten of this method's conduction edges were within about 0.8 eV, as often high as low. MgO's was about 3 eV too low, and that of an oxide of Al and Ti 1.5 eV too high. So a change in the barrier for electrons between insulators was no better than predicting none.", "caveats": ["By our own rule, a cell is partly crystallised if its cations' strongest Bragg peak is over half a perfect crystal's. Glassy ones have 0.15 to 0.4 of it, and some lie between.", "The hybrid's gaps of these glasses can miss those of real films by about 2 eV either way. Silica's is 9.9 eV against a measured 8.9 (Afanas'ev and Stesmans, 2000), and MgO's barriers on GaN are 2.3 eV for holes and 0.1 for electrons, against a measured 1.2 and 2.8 (Supardan and colleagues, 2019)."], "against_photoemission": "This very pair wasn't compared. In the check's Al₂O₃ on GaN, the insulator's conduction edge over the channel's valence edge is 0.13 eV above the median of 3 series of measurements (whose values span 0.8 eV), and the barrier for holes is within 0.1 eV of the median of 2 series of measurements (whose values span 0.8 eV). In the check's Al₀.₆₄Ti₀.₃₆O₁.₆₈ on GaN, the insulator's conduction edge over the channel's valence edge is 1.55 eV above one group's measured value, and the barrier for holes is 0.66 eV above one group's measured value. This design may miss by another amount.", "quench_ps": 13.8, "partly_crystallised": false, "strongest_bragg_peak_of_the_cations": 0.157, "barriers_ev": {"electrons": 2.28, "holes": 1.425}, "r2scan_gap_at_one_k_point_ev": 1.553, "largest_force_left_ev_angstrom": 0.109, "structure_from_learned_potential": {"lattice_angstrom": [[9.567, 5.524, 0.0], [-9.567, 5.524, 0.0], [0.0, 0.0, 46.075]], "sites_fractional": [["Ga", 0.0061, 0.503, 0.6079], ["Ga", 0.1703, 0.836, 0.6067], ["Ga", 0.0012, 0.0016, 0.6085], ["Ga", 0.1654, 0.3359, 0.6075], ["Ga", 0.3386, 0.6638, 0.6078], ["Ga", 0.3408, 0.1706, 0.6086], ["Ga", 0.5034, 0.4994, 0.609], ["Ga", 0.6723, 0.8345, 0.6097], ["Ga", 0.5025, 0.996, 0.6076], ["Ga", 0.6726, 0.3364, 0.6082], ["Ga", 0.8427, 0.6708, 0.6065], ["Ga", 0.8322, 0.167, 0.6091], ["N", 0.1739, 0.6691, 0.595], ["N", 0.3389, 0.0032, 0.5945], ["N", 0.1708, 0.169, 0.5963], ["N", 0.3378, 0.4977, 0.5941], ["N", 0.5053, 0.8314, 0.5944], ["N", 0.5067, 0.3368, 0.5948], ["N", 0.671, 0.6671, 0.5961], ["N", 0.8344, 0.0019, 0.5952], ["N", 0.6661, 0.1666, 0.5952], ["N", 0.8383, 0.5024, 0.5942], ["N", 0.0042, 0.8377, 0.5933], ["N", 0.9973, 0.3321, 0.5943], ["Ga", 0.1677, 0.6668, 0.5523], ["Ga", 0.3343, 0.0008, 0.5523], ["Ga", 0.1672, 0.1669, 0.5529], ["Ga", 0.3341, 0.4997, 0.5521], ["Ga", 0.5009, 0.833, 0.5523], ["Ga", 0.501, 0.334, 0.5524], ["Ga", 0.6668, 0.6669, 0.5528], ["Ga", 0.8331, 0.0002, 0.5527], ["Ga", 0.6667, 0.1667, 0.5525], ["Ga", 0.8338, 0.5001, 0.552], ["Ga", 0.0005, 0.8342, 0.5516], ["Ga", 0.9991, 0.3328, 0.5522], ["N", 0.0, 0.5, 0.5387], ["N", 0.1667, 0.8333, 0.5387], ["N", 0.0, 0.0, 0.5387], ["N", 0.1667, 0.3333, 0.5387], ["N", 0.3333, 0.6667, 0.5387], ["N", 0.3333, 0.1667, 0.5387], ["N", 0.5, 0.5, 0.5387], ["N", 0.6667, 0.8333, 0.5387], ["N", 0.5, 0.0, 0.5387], ["N", 0.6667, 0.3333, 0.5387], ["N", 0.8333, 0.6667, 0.5387], ["N", 0.8333, 0.1667, 0.5387], ["Ga", 0.0, 0.5, 0.4962], ["Ga", 0.1667, 0.8333, 0.4962], ["Ga", 0.0, 0.0, 0.4962], ["Ga", 0.1667, 0.3333, 0.4962], ["Ga", 0.3333, 0.6667, 0.4962], ["Ga", 0.3333, 0.1667, 0.4962], ["Ga", 0.5, 0.5, 0.4962], ["Ga", 0.6667, 0.8333, 0.4962], ["Ga", 0.5, 0.0, 0.4962], ["Ga", 0.6667, 0.3333, 0.4962], ["Ga", 0.8333, 0.6667, 0.4962], ["Ga", 0.8333, 0.1667, 0.4962], ["N", 0.1667, 0.6667, 0.4823], ["N", 0.3333, 1.0, 0.4823], ["N", 0.1667, 0.1667, 0.4823], ["N", 0.3333, 0.5, 0.4823], ["N", 0.5, 0.8333, 0.4823], ["N", 0.5, 0.3333, 0.4823], ["N", 0.6667, 0.6667, 0.4823], ["N", 0.8333, 1.0, 0.4823], ["N", 0.6667, 0.1667, 0.4823], ["N", 0.8333, 0.5, 0.4823], ["N", 0.0, 0.8333, 0.4823], ["N", 1.0, 0.3333, 0.4823], ["Ga", 0.1667, 0.6667, 0.4398], ["Ga", 0.3333, 1.0, 0.4398], ["Ga", 0.1667, 0.1667, 0.4398], ["Ga", 0.3333, 0.5, 0.4398], ["Ga", 0.5, 0.8333, 0.4398], ["Ga", 0.5, 0.3333, 0.4398], ["Ga", 0.6667, 0.6667, 0.4398], ["Ga", 0.8333, 1.0, 0.4398], ["Ga", 0.6667, 0.1667, 0.4398], ["Ga", 0.8333, 0.5, 0.4398], ["Ga", 0.0, 0.8333, 0.4398], ["Ga", 1.0, 0.3333, 0.4398], ["N", 0.0, 0.5, 0.426], ["N", 0.1667, 0.8333, 0.426], ["N", 0.0, 0.0, 0.426], ["N", 0.1667, 0.3333, 0.426], ["N", 0.3333, 0.6667, 0.426], ["N", 0.3333, 0.1667, 0.426], ["N", 0.5, 0.5, 0.426], ["N", 0.6667, 0.8333, 0.426], ["N", 0.5, 0.0, 0.426], ["N", 0.6667, 0.3333, 0.426], ["N", 0.8333, 0.6667, 0.426], ["N", 0.8333, 0.1667, 0.426], ["Ga", 0.0, 0.5, 0.3835], ["Ga", 0.1667, 0.8333, 0.3835], ["Ga", 0.0, 0.0, 0.3835], ["Ga", 0.1667, 0.3333, 0.3835], ["Ga", 0.3333, 0.6667, 0.3835], ["Ga", 0.3333, 0.1667, 0.3835], ["Ga", 0.5, 0.5, 0.3835], ["Ga", 0.6667, 0.8333, 0.3835], ["Ga", 0.5, 0.0, 0.3835], ["Ga", 0.6667, 0.3333, 0.3835], ["Ga", 0.8333, 0.6667, 0.3835], ["Ga", 0.8333, 0.1667, 0.3835], ["N", 0.1667, 0.6667, 0.3696], ["N", 0.3333, 1.0, 0.3696], ["N", 0.1667, 0.1667, 0.3696], ["N", 0.3333, 0.5, 0.3696], ["N", 0.5, 0.8333, 0.3696], ["N", 0.5, 0.3333, 0.3696], ["N", 0.6667, 0.6667, 0.3696], ["N", 0.8333, 1.0, 0.3696], ["N", 0.6667, 0.1667, 0.3696], ["N", 0.8333, 0.5, 0.3696], ["N", 0.0, 0.8333, 0.3696], ["N", 1.0, 0.3333, 0.3696], ["H", 0.3333, 1.0, 0.3474], ["H", 0.1667, 0.1667, 0.3474], ["H", 0.3333, 0.5, 0.3474], ["H", 0.5, 0.8333, 0.3474], ["H", 0.6667, 0.6667, 0.3474], ["H", 0.6667, 0.1667, 0.3474], ["H", 0.8333, 0.5, 0.3474], ["H", 0.0, 0.8333, 0.3474], ["H", 1.0, 0.3333, 0.3474], ["Ga", 0.0009, 0.4967, 0.9973], ["Ga", 0.1639, 0.8403, 0.9972], ["Ga", 0.9955, 0.0006, 0.9996], ["Ga", 0.1677, 0.3344, 0.0006], ["Ga", 0.335, 0.6673, 0.0001], ["Ga", 0.3344, 0.1663, 0.9993], ["Ga", 0.4967, 0.499, 0.0026], ["Ga", 0.6636, 0.8297, 0.0017], ["Ga", 0.4985, 0.0016, 0.9996], ["Ga", 0.668, 0.3404, 0.9992], ["Ga", 0.8332, 0.6638, 0.0018], ["Ga", 0.8306, 0.1644, 0.0024], ["N", 0.1664, 0.6722, 0.0109], ["N", 0.3306, 0.9994, 0.0133], ["N", 0.1655, 0.1647, 0.0129], ["N", 0.3302, 0.5006, 0.0153], ["N", 0.4991, 0.8365, 0.014], ["N", 0.4988, 0.332, 0.0141], ["N", 0.6654, 0.663, 0.0155], ["N", 0.8311, 0.9968, 0.0148], ["N", 0.664, 0.1701, 0.0135], ["N", 0.8377, 0.4985, 0.0141], ["N", 0.9999, 0.8366, 0.0132], ["N", 0.0002, 0.3311, 0.0141], ["Ga", 0.1661, 0.6676, 0.055], ["Ga", 0.3327, 0.9995, 0.0559], ["Ga", 0.1667, 0.1664, 0.056], ["Ga", 0.3327, 0.5002, 0.0571], ["Ga", 0.4998, 0.834, 0.0564], ["Ga", 0.5002, 0.3328, 0.0564], ["Ga", 0.6667, 0.6661, 0.0571], ["Ga", 0.8335, 0.9994, 0.0569], ["Ga", 0.6659, 0.1674, 0.0561], ["Ga", 0.8342, 0.4991, 0.0562], ["Ga", 0.0008, 0.8342, 0.056], ["Ga", 0.0005, 0.3338, 0.0563], ["N", 0.0, 0.5, 0.0703], ["N", 0.1667, 0.8333, 0.0703], ["N", 0.0, 0.0, 0.0703], ["N", 0.1667, 0.3333, 0.0703], ["N", 0.3333, 0.6667, 0.0703], ["N", 0.3333, 0.1667, 0.0703], ["N", 0.5, 0.5, 0.0703], ["N", 0.6667, 0.8333, 0.0703], ["N", 0.5, 0.0, 0.0703], ["N", 0.6667, 0.3333, 0.0703], ["N", 0.8333, 0.6667, 0.0703], ["N", 0.8333, 0.1667, 0.0703], ["Ga", 0.0, 0.5, 0.1127], ["Ga", 0.1667, 0.8333, 0.1127], ["Ga", 0.0, 0.0, 0.1127], ["Ga", 0.1667, 0.3333, 0.1127], ["Ga", 0.3333, 0.6667, 0.1127], ["Ga", 0.3333, 0.1667, 0.1127], ["Ga", 0.5, 0.5, 0.1127], ["Ga", 0.6667, 0.8333, 0.1127], ["Ga", 0.5, 0.0, 0.1127], ["Ga", 0.6667, 0.3333, 0.1127], ["Ga", 0.8333, 0.6667, 0.1127], ["Ga", 0.8333, 0.1667, 0.1127], ["N", 0.1667, 0.6667, 0.1266], ["N", 0.3333, 1.0, 0.1266], ["N", 0.1667, 0.1667, 0.1266], ["N", 0.3333, 0.5, 0.1266], ["N", 0.5, 0.8333, 0.1266], ["N", 0.5, 0.3333, 0.1266], ["N", 0.6667, 0.6667, 0.1266], ["N", 0.8333, 1.0, 0.1266], ["N", 0.6667, 0.1667, 0.1266], ["N", 0.8333, 0.5, 0.1266], ["N", 0.0, 0.8333, 0.1266], ["N", 1.0, 0.3333, 0.1266], ["Ga", 0.1667, 0.6667, 0.1691], ["Ga", 0.3333, 1.0, 0.1691], ["Ga", 0.1667, 0.1667, 0.1691], ["Ga", 0.3333, 0.5, 0.1691], ["Ga", 0.5, 0.8333, 0.1691], ["Ga", 0.5, 0.3333, 0.1691], ["Ga", 0.6667, 0.6667, 0.1691], ["Ga", 0.8333, 1.0, 0.1691], ["Ga", 0.6667, 0.1667, 0.1691], ["Ga", 0.8333, 0.5, 0.1691], ["Ga", 0.0, 0.8333, 0.1691], ["Ga", 1.0, 0.3333, 0.1691], ["N", 0.0, 0.5, 0.183], ["N", 0.1667, 0.8333, 0.183], ["N", 0.0, 0.0, 0.183], ["N", 0.1667, 0.3333, 0.183], ["N", 0.3333, 0.6667, 0.183], ["N", 0.3333, 0.1667, 0.183], ["N", 0.5, 0.5, 0.183], ["N", 0.6667, 0.8333, 0.183], ["N", 0.5, 0.0, 0.183], ["N", 0.6667, 0.3333, 0.183], ["N", 0.8333, 0.6667, 0.183], ["N", 0.8333, 0.1667, 0.183], ["Ga", 0.0, 0.5, 0.2255], ["Ga", 0.1667, 0.8333, 0.2255], ["Ga", 0.0, 0.0, 0.2255], ["Ga", 0.1667, 0.3333, 0.2255], ["Ga", 0.3333, 0.6667, 0.2255], ["Ga", 0.3333, 0.1667, 0.2255], ["Ga", 0.5, 0.5, 0.2255], ["Ga", 0.6667, 0.8333, 0.2255], ["Ga", 0.5, 0.0, 0.2255], ["Ga", 0.6667, 0.3333, 0.2255], ["Ga", 0.8333, 0.6667, 0.2255], ["Ga", 0.8333, 0.1667, 0.2255], ["N", 0.1667, 0.6667, 0.2394], ["N", 0.3333, 1.0, 0.2394], ["N", 0.1667, 0.1667, 0.2394], ["N", 0.3333, 0.5, 0.2394], ["N", 0.5, 0.8333, 0.2394], ["N", 0.5, 0.3333, 0.2394], ["N", 0.6667, 0.6667, 0.2394], ["N", 0.8333, 1.0, 0.2394], ["N", 0.6667, 0.1667, 0.2394], ["N", 0.8333, 0.5, 0.2394], ["N", 0.0, 0.8333, 0.2394], ["N", 1.0, 0.3333, 0.2394], ["H", 0.3333, 1.0, 0.2615], ["H", 0.1667, 0.1667, 0.2615], ["H", 0.3333, 0.5, 0.2615], ["H", 0.5, 0.8333, 0.2615], ["H", 0.6667, 0.6667, 0.2615], ["H", 0.6667, 0.1667, 0.2615], ["H", 0.8333, 0.5, 0.2615], ["H", 0.0, 0.8333, 0.2615], ["H", 1.0, 0.3333, 0.2615], ["O", 0.9304, 0.8122, 0.9116], ["Al", 0.6219, 0.8017, 0.7202], ["Mg", 0.9996, 0.5693, 0.7309], ["Mg", 0.8917, 0.0561, 0.6753], ["O", 0.5092, 0.6243, 0.7923], ["O", 0.6607, 0.8216, 0.6508], ["Al", 0.505, 0.8204, 0.6622], ["Al", 0.6334, 0.5007, 0.7183], ["O", 0.0141, 0.4181, 0.8709], ["O", 0.3676, 0.6603, 0.961], ["O", 0.2651, 0.4353, 0.8582], ["O", 0.9115, 0.1166, 0.8568], ["O", 0.215, 0.5208, 0.6925], ["O", 0.7079, 0.3555, 0.6486], ["O", 0.787, 0.3994, 0.7918], ["Mg", 0.5665, 0.1563, 0.8791], ["Al", 0.4374, 0.3215, 0.6724], ["O", 0.1769, 0.906, 0.9562], ["O", 0.6775, 0.3578, 0.9583], ["Al", 0.74, 0.5205, 0.9391], ["O", 0.597, 0.637, 0.7086], ["Al", 0.2625, 0.0897, 0.8832], ["Mg", 0.633, 0.0388, 0.7701], ["O", 0.0856, 0.4514, 0.807], ["Al", 0.6114, 0.9299, 0.9019], ["O", 0.2857, 0.3663, 0.7627], ["O", 0.8922, 0.8292, 0.8547], ["O", 0.3584, 0.3613, 0.9096], ["O", 0.8017, 0.1326, 0.9634], ["O", 0.203, 0.9212, 0.8648], ["O", 0.1921, 0.9076, 0.7556], ["O", 0.8982, 0.6305, 0.7531], ["O", 0.0144, 0.1686, 0.8037], ["O", 0.8111, 0.5082, 0.9061], ["O", 0.9502, 0.6167, 0.8547], ["Al", 0.8844, 0.4713, 0.8767], ["O", 0.6138, 0.8391, 0.757], ["Al", 0.8553, 0.5157, 0.6662], ["Mg", 0.905, 0.307, 0.7838], ["Mg", 0.8732, 0.2578, 0.7223], ["O", 0.4979, 0.4877, 0.6507], ["Al", 0.7428, 0.242, 0.6706], ["Mg", 0.9342, 0.9725, 0.8828], ["Al", 0.0504, 0.4045, 0.673], ["O", 0.7516, 0.3058, 0.8651], ["Mg", 0.6729, 0.1842, 0.946], ["O", 0.3137, 0.3518, 0.6882], ["O", 0.7428, 0.1394, 0.81], ["Mg", 0.5548, 0.9831, 0.8283], ["Al", 0.0263, 0.7981, 0.8462], ["O", 0.3035, 0.8405, 0.9155], ["Mg", 0.1582, 0.1638, 0.7782], ["O", 0.0709, 0.1176, 0.74], ["O", 0.6544, 0.7975, 0.9631], ["O", 0.1662, 0.7235, 0.7109], ["Al", 0.4027, 0.2116, 0.8239], ["O", 0.5029, 0.9339, 0.87], ["Mg", 0.1786, 0.4685, 0.7696], ["Al", 0.5285, 0.6496, 0.9433], ["Al", 0.0949, 0.398, 0.9383], ["Al", 0.3457, 0.9987, 0.7768], ["O", 0.4843, 0.3806, 0.8089], ["O", 0.7532, 0.6558, 0.7994], ["O", 0.9822, 0.2436, 0.9189], ["Al", 0.4565, 0.4537, 0.7771], ["O", 0.9758, 0.9767, 0.648], ["Mg", 0.7671, 0.6556, 0.8857], ["Mg", 0.5954, 0.5723, 0.8264], ["Al", 0.1955, 0.5268, 0.8758], ["O", 0.472, 0.792, 0.7001], ["Al", 0.3208, 0.4887, 0.6663], ["Al", 0.312, 0.8503, 0.8766], ["Mg", 0.0005, 0.8065, 0.7758], ["O", 0.8208, 0.1277, 0.7538], ["O", 0.4978, 0.7534, 0.9139], ["O", 0.9675, 0.9935, 0.9569], ["Al", 0.0168, 0.8524, 0.6622], ["O", 0.2401, 0.687, 0.8591], ["Mg", 0.864, 0.2201, 0.8846], ["O", 0.7695, 0.557, 0.6932], ["Al", 0.7645, 0.5308, 0.7774], ["Al", 0.3511, 0.0185, 0.9397], ["Al", 0.8905, 0.0162, 0.7436], ["Mg", 0.7995, 0.7939, 0.9412], ["Al", 0.3384, 0.3277, 0.9455], ["O", 0.79, 0.9389, 0.7097], ["O", 0.4374, 0.9145, 0.793], ["O", 0.0031, 0.5129, 0.6476], ["O", 0.7843, 0.955, 0.9112], ["Mg", 0.0849, 0.6116, 0.8255], ["O", 0.6027, 0.4717, 0.7555], ["Mg", 0.7034, 0.2845, 0.8246], ["O", 0.4852, 0.9576, 0.6476], ["O", 0.4008, 0.1021, 0.9044], ["O", 0.2099, 0.5395, 0.9139], ["O", 0.3042, 0.6422, 0.7505], ["Mg", 0.3433, 0.999, 0.6626], ["O", 0.6534, 0.6149, 0.9239], ["O", 0.3463, 0.0242, 0.7033], ["Al", 0.0636, 0.9347, 0.9329], ["O", 0.6744, 0.1121, 0.9076], ["O", 0.1861, 0.3318, 0.9597], ["Mg", 0.1716, 0.286, 0.7185], ["O", 0.8148, 0.1609, 0.6493], ["O", 0.4904, 0.0258, 0.9596], ["O", 0.0081, 0.4104, 0.7468], ["O", 0.3769, 0.6575, 0.6473], ["O", 0.4715, 0.4839, 0.9627], ["O", 0.8695, 0.6812, 0.6477], ["O", 0.5296, 0.3199, 0.7041], ["O", 0.8722, 0.8878, 0.7689], ["O", 0.0202, 0.4726, 0.9591], ["Mg", 0.6904, 0.6652, 0.6698], ["O", 0.3303, 0.2272, 0.8574], ["Mg", 0.084, 0.3128, 0.8362], ["Al", 0.2929, 0.6747, 0.7145], ["O", 0.3415, 0.1767, 0.9583], ["O", 0.8437, 0.6611, 0.9627], ["Al", 0.849, 0.0606, 0.8209], ["O", 0.6553, 0.1561, 0.7015], ["O", 0.5115, 0.1469, 0.8353], ["O", 0.2938, 0.1074, 0.7958], ["O", 0.5005, 0.1057, 0.7544], ["O", 0.0432, 0.8777, 0.6983], ["O", 0.6987, 0.8918, 0.815], ["Al", 0.1825, 0.8902, 0.718], ["Al", 0.7067, 0.7851, 0.7867], ["Al", 0.3963, 0.4049, 0.8739], ["O", 0.1638, 0.385, 0.6453], ["O", 0.1661, 0.8654, 0.6456], ["O", 0.0028, 0.2447, 0.6932], ["Al", 0.8875, 0.0862, 0.9383], ["O", 0.888, 0.3964, 0.6903], ["O", 0.0821, 0.7814, 0.8114], ["Mg", 0.437, 0.746, 0.7792], ["Al", 0.3285, 0.7068, 0.9282], ["Al", 0.5078, 0.1521, 0.7181], ["O", 0.1262, 0.0647, 0.9054], ["O", 0.3837, 0.1825, 0.6479], ["O", 0.5716, 0.5267, 0.8656]]}, "structure_after_r2scan": {"lattice_angstrom": [[9.567, 5.524, 0.0], [-9.567, 5.524, 0.0], [0.0, 0.0, 46.075]], "sites_fractional": [["Ga", 0.0047, 0.5022, 0.6089], ["Ga", 0.1686, 0.8349, 0.6075], ["Ga", 0.9997, 0.0006, 0.6092], ["Ga", 0.1641, 0.3359, 0.6083], ["Ga", 0.3375, 0.6629, 0.6086], ["Ga", 0.3394, 0.1697, 0.6093], ["Ga", 0.5014, 0.4981, 0.6097], ["Ga", 0.6705, 0.8334, 0.6105], ["Ga", 0.5007, 0.9946, 0.6083], ["Ga", 0.6714, 0.3352, 0.6088], ["Ga", 0.8411, 0.6698, 0.6073], ["Ga", 0.8307, 0.166, 0.6099], ["N", 0.1727, 0.6683, 0.5953], ["N", 0.3374, 0.0023, 0.5948], ["N", 0.1694, 0.1687, 0.5966], ["N", 0.3366, 0.4973, 0.5944], ["N", 0.5039, 0.8304, 0.5947], ["N", 0.5056, 0.336, 0.5951], ["N", 0.6694, 0.666, 0.5964], ["N", 0.833, 0.0008, 0.5956], ["N", 0.6647, 0.1653, 0.5955], ["N", 0.8373, 0.5016, 0.5946], ["N", 0.0027, 0.8367, 0.5937], ["N", 0.9959, 0.3316, 0.5947], ["Ga", 0.1677, 0.6668, 0.5528], ["Ga", 0.3343, 0.0007, 0.5526], ["Ga", 0.1672, 0.1669, 0.5533], ["Ga", 0.3341, 0.4997, 0.5525], ["Ga", 0.5008, 0.833, 0.5526], ["Ga", 0.501, 0.334, 0.5528], ["Ga", 0.6667, 0.6668, 0.5532], ["Ga", 0.833, 0.0002, 0.5531], ["Ga", 0.6666, 0.1666, 0.5529], ["Ga", 0.8338, 0.5001, 0.5525], ["Ga", 0.0004, 0.8341, 0.552], ["Ga", 0.999, 0.3328, 0.5527], ["N", 0.0, 0.5, 0.5387], ["N", 0.1667, 0.8333, 0.5387], ["N", 0.0, 0.0, 0.5387], ["N", 0.1667, 0.3333, 0.5387], ["N", 0.3333, 0.6667, 0.5387], ["N", 0.3333, 0.1667, 0.5387], ["N", 0.5, 0.5, 0.5387], ["N", 0.6667, 0.8333, 0.5387], ["N", 0.5, 0.0, 0.5387], ["N", 0.6667, 0.3333, 0.5387], ["N", 0.8333, 0.6667, 0.5387], ["N", 0.8333, 0.1667, 0.5387], ["Ga", 0.0, 0.5, 0.4962], ["Ga", 0.1667, 0.8333, 0.4962], ["Ga", 0.0, 0.0, 0.4962], ["Ga", 0.1667, 0.3333, 0.4962], ["Ga", 0.3333, 0.6667, 0.4962], ["Ga", 0.3333, 0.1667, 0.4962], ["Ga", 0.5, 0.5, 0.4962], ["Ga", 0.6667, 0.8333, 0.4962], ["Ga", 0.5, 0.0, 0.4962], ["Ga", 0.6667, 0.3333, 0.4962], ["Ga", 0.8333, 0.6667, 0.4962], ["Ga", 0.8333, 0.1667, 0.4962], ["N", 0.1667, 0.6667, 0.4823], ["N", 0.3333, 1.0, 0.4823], ["N", 0.1667, 0.1667, 0.4823], ["N", 0.3333, 0.5, 0.4823], ["N", 0.5, 0.8333, 0.4823], ["N", 0.5, 0.3333, 0.4823], ["N", 0.6667, 0.6667, 0.4823], ["N", 0.8333, 1.0, 0.4823], ["N", 0.6667, 0.1667, 0.4823], ["N", 0.8333, 0.5, 0.4823], ["N", 0.0, 0.8333, 0.4823], ["N", 1.0, 0.3333, 0.4823], ["Ga", 0.1667, 0.6667, 0.4398], ["Ga", 0.3333, 1.0, 0.4398], ["Ga", 0.1667, 0.1667, 0.4398], ["Ga", 0.3333, 0.5, 0.4398], ["Ga", 0.5, 0.8333, 0.4398], ["Ga", 0.5, 0.3333, 0.4398], ["Ga", 0.6667, 0.6667, 0.4398], ["Ga", 0.8333, 1.0, 0.4398], ["Ga", 0.6667, 0.1667, 0.4398], ["Ga", 0.8333, 0.5, 0.4398], ["Ga", 0.0, 0.8333, 0.4398], ["Ga", 1.0, 0.3333, 0.4398], ["N", 0.0, 0.5, 0.426], ["N", 0.1667, 0.8333, 0.426], ["N", 0.0, 0.0, 0.426], ["N", 0.1667, 0.3333, 0.426], ["N", 0.3333, 0.6667, 0.426], ["N", 0.3333, 0.1667, 0.426], ["N", 0.5, 0.5, 0.426], ["N", 0.6667, 0.8333, 0.426], ["N", 0.5, 0.0, 0.426], ["N", 0.6667, 0.3333, 0.426], ["N", 0.8333, 0.6667, 0.426], ["N", 0.8333, 0.1667, 0.426], ["Ga", 0.0, 0.5, 0.3835], ["Ga", 0.1667, 0.8333, 0.3835], ["Ga", 0.0, 0.0, 0.3835], ["Ga", 0.1667, 0.3333, 0.3835], ["Ga", 0.3333, 0.6667, 0.3835], ["Ga", 0.3333, 0.1667, 0.3835], ["Ga", 0.5, 0.5, 0.3835], ["Ga", 0.6667, 0.8333, 0.3835], ["Ga", 0.5, 0.0, 0.3835], ["Ga", 0.6667, 0.3333, 0.3835], ["Ga", 0.8333, 0.6667, 0.3835], ["Ga", 0.8333, 0.1667, 0.3835], ["N", 0.1667, 0.6667, 0.3696], ["N", 0.3333, 1.0, 0.3696], ["N", 0.1667, 0.1667, 0.3696], ["N", 0.3333, 0.5, 0.3696], ["N", 0.5, 0.8333, 0.3696], ["N", 0.5, 0.3333, 0.3696], ["N", 0.6667, 0.6667, 0.3696], ["N", 0.8333, 1.0, 0.3696], ["N", 0.6667, 0.1667, 0.3696], ["N", 0.8333, 0.5, 0.3696], ["N", 0.0, 0.8333, 0.3696], ["N", 1.0, 0.3333, 0.3696], ["H", 0.3333, 1.0, 0.3474], ["H", 0.1667, 0.1667, 0.3474], ["H", 0.3333, 0.5, 0.3474], ["H", 0.5, 0.8333, 0.3474], ["H", 0.6667, 0.6667, 0.3474], ["H", 0.6667, 0.1667, 0.3474], ["H", 0.8333, 0.5, 0.3474], ["H", 0.0, 0.8333, 0.3474], ["H", 1.0, 0.3333, 0.3474], ["Ga", 0.0006, 0.4966, 0.9975], ["Ga", 0.1626, 0.8409, 0.9973], ["Ga", 0.9943, 0.0005, 0.9995], ["Ga", 0.1663, 0.3343, 0.0005], ["Ga", 0.3337, 0.6674, 1.0], ["Ga", 0.3333, 0.1665, 0.9993], ["Ga", 0.4951, 0.4987, 0.0025], ["Ga", 0.662, 0.8292, 0.0016], ["Ga", 0.497, 0.0018, 0.9997], ["Ga", 0.6671, 0.3405, 0.9994], ["Ga", 0.8313, 0.6629, 0.0018], ["Ga", 0.829, 0.1636, 0.0023], ["N", 0.1657, 0.6727, 0.0111], ["N", 0.3294, 0.9998, 0.0135], ["N", 0.1644, 0.1647, 0.013], ["N", 0.3288, 0.5007, 0.0153], ["N", 0.498, 0.8365, 0.0141], ["N", 0.4979, 0.3322, 0.0142], ["N", 0.6638, 0.6625, 0.0155], ["N", 0.83, 0.9964, 0.0148], ["N", 0.6631, 0.1701, 0.0137], ["N", 0.8371, 0.4984, 0.0142], ["N", 0.9981, 0.8363, 0.0132], ["N", 0.9989, 0.3302, 0.0142], ["Ga", 0.1662, 0.6677, 0.0548], ["Ga", 0.3326, 0.9996, 0.0558], ["Ga", 0.1665, 0.1664, 0.0558], ["Ga", 0.3326, 0.5002, 0.0569], ["Ga", 0.4997, 0.834, 0.0562], ["Ga", 0.5001, 0.3328, 0.0563], ["Ga", 0.6666, 0.6661, 0.057], ["Ga", 0.8334, 0.9994, 0.0567], ["Ga", 0.6657, 0.1674, 0.056], ["Ga", 0.8341, 0.4991, 0.0561], ["Ga", 0.0006, 0.8342, 0.0558], ["Ga", 0.0004, 0.3337, 0.0562], ["N", 0.0, 0.5, 0.0703], ["N", 0.1667, 0.8333, 0.0703], ["N", 0.0, 0.0, 0.0703], ["N", 0.1667, 0.3333, 0.0703], ["N", 0.3333, 0.6667, 0.0703], ["N", 0.3333, 0.1667, 0.0703], ["N", 0.5, 0.5, 0.0703], ["N", 0.6667, 0.8333, 0.0703], ["N", 0.5, 0.0, 0.0703], ["N", 0.6667, 0.3333, 0.0703], ["N", 0.8333, 0.6667, 0.0703], ["N", 0.8333, 0.1667, 0.0703], ["Ga", 0.0, 0.5, 0.1127], ["Ga", 0.1667, 0.8333, 0.1127], ["Ga", 0.0, 0.0, 0.1127], ["Ga", 0.1667, 0.3333, 0.1127], ["Ga", 0.3333, 0.6667, 0.1127], ["Ga", 0.3333, 0.1667, 0.1127], ["Ga", 0.5, 0.5, 0.1127], ["Ga", 0.6667, 0.8333, 0.1127], ["Ga", 0.5, 0.0, 0.1127], ["Ga", 0.6667, 0.3333, 0.1127], ["Ga", 0.8333, 0.6667, 0.1127], ["Ga", 0.8333, 0.1667, 0.1127], ["N", 0.1667, 0.6667, 0.1266], ["N", 0.3333, 1.0, 0.1266], ["N", 0.1667, 0.1667, 0.1266], ["N", 0.3333, 0.5, 0.1266], ["N", 0.5, 0.8333, 0.1266], ["N", 0.5, 0.3333, 0.1266], ["N", 0.6667, 0.6667, 0.1266], ["N", 0.8333, 1.0, 0.1266], ["N", 0.6667, 0.1667, 0.1266], ["N", 0.8333, 0.5, 0.1266], ["N", 0.0, 0.8333, 0.1266], ["N", 1.0, 0.3333, 0.1266], ["Ga", 0.1667, 0.6667, 0.1691], ["Ga", 0.3333, 1.0, 0.1691], ["Ga", 0.1667, 0.1667, 0.1691], ["Ga", 0.3333, 0.5, 0.1691], ["Ga", 0.5, 0.8333, 0.1691], ["Ga", 0.5, 0.3333, 0.1691], ["Ga", 0.6667, 0.6667, 0.1691], ["Ga", 0.8333, 1.0, 0.1691], ["Ga", 0.6667, 0.1667, 0.1691], ["Ga", 0.8333, 0.5, 0.1691], ["Ga", 0.0, 0.8333, 0.1691], ["Ga", 1.0, 0.3333, 0.1691], ["N", 0.0, 0.5, 0.183], ["N", 0.1667, 0.8333, 0.183], ["N", 0.0, 0.0, 0.183], ["N", 0.1667, 0.3333, 0.183], ["N", 0.3333, 0.6667, 0.183], ["N", 0.3333, 0.1667, 0.183], ["N", 0.5, 0.5, 0.183], ["N", 0.6667, 0.8333, 0.183], ["N", 0.5, 0.0, 0.183], ["N", 0.6667, 0.3333, 0.183], ["N", 0.8333, 0.6667, 0.183], ["N", 0.8333, 0.1667, 0.183], ["Ga", 0.0, 0.5, 0.2255], ["Ga", 0.1667, 0.8333, 0.2255], ["Ga", 0.0, 0.0, 0.2255], ["Ga", 0.1667, 0.3333, 0.2255], ["Ga", 0.3333, 0.6667, 0.2255], ["Ga", 0.3333, 0.1667, 0.2255], ["Ga", 0.5, 0.5, 0.2255], ["Ga", 0.6667, 0.8333, 0.2255], ["Ga", 0.5, 0.0, 0.2255], ["Ga", 0.6667, 0.3333, 0.2255], ["Ga", 0.8333, 0.6667, 0.2255], ["Ga", 0.8333, 0.1667, 0.2255], ["N", 0.1667, 0.6667, 0.2394], ["N", 0.3333, 1.0, 0.2394], ["N", 0.1667, 0.1667, 0.2394], ["N", 0.3333, 0.5, 0.2394], ["N", 0.5, 0.8333, 0.2394], ["N", 0.5, 0.3333, 0.2394], ["N", 0.6667, 0.6667, 0.2394], ["N", 0.8333, 1.0, 0.2394], ["N", 0.6667, 0.1667, 0.2394], ["N", 0.8333, 0.5, 0.2394], ["N", 0.0, 0.8333, 0.2394], ["N", 1.0, 0.3333, 0.2394], ["H", 0.3333, 1.0, 0.2615], ["H", 0.1667, 0.1667, 0.2615], ["H", 0.3333, 0.5, 0.2615], ["H", 0.5, 0.8333, 0.2615], ["H", 0.6667, 0.6667, 0.2615], ["H", 0.6667, 0.1667, 0.2615], ["H", 0.8333, 0.5, 0.2615], ["H", 0.0, 0.8333, 0.2615], ["H", 1.0, 0.3333, 0.2615], ["O", 0.9269, 0.81, 0.9119], ["Al", 0.6177, 0.7984, 0.7209], ["Mg", 0.9981, 0.5662, 0.7319], ["Mg", 0.8892, 0.0538, 0.6762], ["O", 0.5055, 0.6206, 0.7927], ["O", 0.6572, 0.8195, 0.6514], ["Al", 0.5024, 0.8192, 0.6631], ["Al", 0.6294, 0.498, 0.719], ["O", 0.0105, 0.4159, 0.8714], ["O", 0.3654, 0.6605, 0.9611], ["O", 0.2608, 0.4326, 0.8585], ["O", 0.9065, 0.1129, 0.8572], ["O", 0.2123, 0.5198, 0.6932], ["O", 0.7062, 0.3541, 0.6491], ["O", 0.7835, 0.3957, 0.7922], ["Mg", 0.5622, 0.1543, 0.8792], ["Al", 0.4323, 0.3186, 0.6734], ["O", 0.1744, 0.9077, 0.9567], ["O", 0.6763, 0.3572, 0.9588], ["Al", 0.737, 0.5184, 0.9389], ["O", 0.5908, 0.6331, 0.7092], ["Al", 0.2583, 0.0883, 0.8833], ["Mg", 0.629, 0.0351, 0.7706], ["O", 0.0813, 0.4482, 0.8076], ["Al", 0.6082, 0.9276, 0.9016], ["O", 0.2821, 0.3634, 0.7635], ["O", 0.8879, 0.8262, 0.855], ["O", 0.3551, 0.361, 0.9095], ["O", 0.7975, 0.13, 0.9636], ["O", 0.1976, 0.9189, 0.8655], ["O", 0.1885, 0.9042, 0.7561], ["O", 0.8948, 0.6266, 0.7536], ["O", 0.0105, 0.1638, 0.8043], ["O", 0.8085, 0.5058, 0.9062], ["O", 0.9467, 0.6148, 0.8548], ["Al", 0.8807, 0.4692, 0.8765], ["O", 0.6102, 0.8355, 0.7576], ["Al", 0.8522, 0.5142, 0.667], ["Mg", 0.9015, 0.3032, 0.7843], ["Mg", 0.87, 0.2549, 0.7231], ["O", 0.4935, 0.4844, 0.6513], ["Al", 0.7399, 0.2402, 0.6713], ["Mg", 0.9309, 0.9701, 0.8827], ["Al", 0.0478, 0.4032, 0.6739], ["O", 0.7474, 0.3033, 0.8654], ["Mg", 0.6699, 0.1832, 0.9458], ["O", 0.3096, 0.3499, 0.6891], ["O", 0.7396, 0.1359, 0.8106], ["Mg", 0.5506, 0.9795, 0.8285], ["Al", 0.0224, 0.7962, 0.8462], ["O", 0.3009, 0.8398, 0.9158], ["Mg", 0.1541, 0.1603, 0.7786], ["O", 0.0667, 0.1143, 0.7405], ["O", 0.651, 0.7941, 0.9633], ["O", 0.1628, 0.7212, 0.7114], ["Al", 0.3984, 0.2082, 0.8242], ["O", 0.4985, 0.9317, 0.8704], ["Mg", 0.1759, 0.4661, 0.7704], ["Al", 0.525, 0.6473, 0.9431], ["Al", 0.0924, 0.3965, 0.9381], ["Al", 0.3418, 0.9956, 0.7773], ["O", 0.4808, 0.3777, 0.8095], ["O", 0.7505, 0.6519, 0.8], ["O", 0.9778, 0.2417, 0.9192], ["Al", 0.4531, 0.4501, 0.7777], ["O", 0.9734, 0.9752, 0.6486], ["Mg", 0.765, 0.653, 0.8856], ["Mg", 0.5925, 0.57, 0.8268], ["Al", 0.1918, 0.5246, 0.876], ["O", 0.4686, 0.7902, 0.7008], ["Al", 0.3182, 0.4875, 0.6673], ["Al", 0.3074, 0.8486, 0.8767], ["Mg", 0.9965, 0.8026, 0.7761], ["O", 0.8166, 0.1233, 0.7543], ["O", 0.4954, 0.7523, 0.9141], ["O", 0.9635, 0.9917, 0.9571], ["Al", 0.014, 0.8507, 0.6629], ["O", 0.2359, 0.6848, 0.8596], ["Mg", 0.8605, 0.2182, 0.8846], ["O", 0.7649, 0.5543, 0.6938], ["Al", 0.7615, 0.5275, 0.7779], ["Al", 0.3481, 0.0179, 0.9396], ["Al", 0.8867, 0.0122, 0.7441], ["Mg", 0.7957, 0.7915, 0.941], ["Al", 0.3353, 0.3266, 0.9452], ["O", 0.7855, 0.9347, 0.7102], ["O", 0.4327, 0.9109, 0.7934], ["O", 0.0006, 0.512, 0.6485], ["O", 0.7803, 0.9522, 0.9114], ["Mg", 0.0819, 0.6096, 0.8255], ["O", 0.5994, 0.4687, 0.7561], ["Mg", 0.6987, 0.2805, 0.8248], ["O", 0.4814, 0.9552, 0.6482], ["O", 0.3972, 0.1022, 0.9046], ["O", 0.2076, 0.5377, 0.914], ["O", 0.3009, 0.6396, 0.7511], ["Mg", 0.3401, 0.9969, 0.6634], ["O", 0.6501, 0.6125, 0.924], ["O", 0.3427, 0.0214, 0.704], ["Al", 0.0601, 0.9331, 0.9329], ["O", 0.6704, 0.1093, 0.9077], ["O", 0.1836, 0.3308, 0.9599], ["Mg", 0.1677, 0.284, 0.7195], ["O", 0.8123, 0.1593, 0.6499], ["O", 0.4873, 0.0272, 0.9601], ["O", 0.006, 0.4066, 0.7473], ["O", 0.3753, 0.6562, 0.648], ["O", 0.4674, 0.4824, 0.9628], ["O", 0.8663, 0.6799, 0.6483], ["O", 0.5254, 0.3167, 0.7048], ["O", 0.8683, 0.8837, 0.7692], ["O", 0.02, 0.4714, 0.9597], ["Mg", 0.6865, 0.6631, 0.6707], ["O", 0.3265, 0.2253, 0.8576], ["Mg", 0.0797, 0.309, 0.8365], ["Al", 0.2897, 0.6731, 0.7152], ["O", 0.3399, 0.177, 0.9585], ["O", 0.8392, 0.6583, 0.9629], ["Al", 0.8447, 0.0559, 0.8212], ["O", 0.6519, 0.1542, 0.7021], ["O", 0.5067, 0.1433, 0.8357], ["O", 0.289, 0.1034, 0.7963], ["O", 0.497, 0.1031, 0.755], ["O", 0.04, 0.8762, 0.6989], ["O", 0.6947, 0.8869, 0.8155], ["Al", 0.1786, 0.8874, 0.7186], ["Al", 0.7036, 0.7807, 0.7872], ["Al", 0.3924, 0.4029, 0.8738], ["O", 0.1619, 0.3849, 0.646], ["O", 0.1632, 0.864, 0.6462], ["O", 0.9996, 0.243, 0.6937], ["Al", 0.8833, 0.084, 0.9382], ["O", 0.8848, 0.3944, 0.691], ["O", 0.0792, 0.7794, 0.8117], ["Mg", 0.4336, 0.7427, 0.7799], ["Al", 0.3257, 0.7055, 0.928], ["Al", 0.5043, 0.1493, 0.7188], ["O", 0.1232, 0.0646, 0.9058], ["O", 0.3795, 0.1803, 0.6487], ["O", 0.5679, 0.5259, 0.8662]]}, "definitions": "The barrier for holes is the channel's valence edge less the insulator's, and that for electrons is the insulator's conduction edge less the channel's. By our own rule, the glass's valence edge passes over one filled level for every 20 anions, which in oxides usually puts it 0.2 to 0.7 eV under the highest, and with nitrogen can put it further. Its conduction edge passes over up to as many empty levels that are spread over fewer than ten atoms.", "run_times": ["r²SCAN and HSE06 on the channel's crystal (4 atoms): 11 s on 16 vCPUs (Intel Xeon).", "melt, quench and vibrations of the glass with PET-MAD, 6 runs (131 atoms): 1,795 to 3,274 s each on 4 vCPUs (AMD EPYC, Intel Xeon).", "r²SCAN relaxation of the glass in the DFT code, 6 runs (131 atoms): 74 to 202 s each on 16 vCPUs (AMD EPYC, Intel Xeon).", "levels of the glass in the DFT code, once with HSE06 and twice with dielectric-dependent PBE0, 6 runs (131 atoms): 227 to 406 s each on 16 vCPUs (AMD EPYC).", "melt and quench of the insulator on the channel with PET-MAD, 10 runs (308 atoms): 915 to 2,084 s each on 16 vCPUs (AMD EPYC, Intel Xeon).", "r²SCAN relaxation of the stack in the DFT code, 10 runs (398 atoms): 268 to 1,074 s each on 16 vCPUs (AMD EPYC, Intel Xeon)."]}